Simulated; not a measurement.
{"formula": "KLi2ScCl6", "space_group": "R3", "property": "refractive index and optical absorption", "method": {"name": "r²SCAN by independent particles, moved to HSE06's gap, without excitons, local fields, phonons or spin–orbit coupling", "program": "dft", "known_error": "In our tests on 54 crystals with direct gaps over 1.2 eV, it missed the refractive index measured below the gap by 3% on average, while Abbe numbers were about a quarter too high, and absorption near the edge was often only half the measured."}, "notes": ["The onsets rest on HSE06's gap, which is too narrow in such halides, and leave out excitons, which lower a real edge and so take back part of that error. In our tests on five, that gap lay from 1.5 eV under the measured edge of absorption to 0.3 above it.", "Coordinates of k are in the reciprocal axes of the conventional cell.", "The remaining notes are on the crystal's structure and ground state.", "The gap of a halide in r²SCAN is typically 25 to 35% too narrow, by our tests."], "values": {"refractive_index_at_long_wavelengths": 1.7, "electronic_permittivity": 2.88, "refractive_index_at_589_nm": 1.72, "birefringence_at_long_wavelengths": 0.001, "birefringence_at_589_nm": 0.001, "abbe_number": 37, "onset_of_direct_absorption_at_1_per_μm_eV": 5.67, "onset_above_band_gap_eV": 0.01, "onset_of_direct_absorption_at_10_per_μm_eV": 5.69, "direct_absorption_at_589_nm_per_μm": 0, "efficiency_of_an_ideal_solar_cell_0.5_μm_thick_by_direct_absorption_percent": 0.0}, "structure": {"cell": {"a": 6.68, "c": 18.398}, "sites": [["K", "3a", 0, 0, 0], ["Li", "3a", 0, 0, 0.2056], ["Li", "3a", 0, 0, 0.717], ["Sc", "3a", 0, 0, 0.5209], ["Cl", "9b", 0.0063, 0.3486, 0.1179], ["Cl", "9b", 0.0888, 0.7406, 0.2742]], "relaxed_in": "r²SCAN", "starting_structure": "a calculated one from the Alexandria database"}, "ground_state": {"method": "r²SCAN", "program": "dft", "energy_above_hull_meV_per_atom": 36, "magnetic_order": "none"}, "notes_on_the_results": {"notes": ["Every transition is moved up by 1.16 eV, which makes the least direct gap 5.67 eV, as in HSE06. That is also its band gap, to within 0.02 eV.", "The transition across r²SCAN's least direct gap, at a point near k = (0.31, −0.2, 0.05), is weak: its Kane energy 2|p|²/m is 0.19 eV, as a mean over polarisations (0.07 across c and 0.45 along c). The first transition at that point whose mean Kane energy is 1 eV or more lies 2.60 eV higher. But absorption is strong just above that gap, so the transition across the least direct gap doesn't describe the edge.", "Up to 13 eV, the mean ε₂, smoothed by 0.1 eV, has 6 peaks, of which the lowest in energy and the most prominent are 2.7 at 6.0 eV, 2.3 at 7.4 eV, 2.3 at 8.3 eV and 3.5 at 10.4 eV."]}, "run_times": {"this_property": ["HSE06 single point with band energies (10 atoms, 25 k-points, bands at 5 k-points): 12 s on 16 vCPUs (Intel Xeon).", "r²SCAN single point with independent-particle optics (10 atoms, 81 k-points, 84 bands, k·p interpolation between the k-points): 35 s on 4 vCPUs (Intel Xeon).", "r²SCAN single point with independent-particle optics (10 atoms, 81 k-points, 1 k-point for the optics, 31 empty bands): 18 s on 4 vCPUs (Intel Xeon).", "Together these used 6.7 vCPU-minutes."]}}